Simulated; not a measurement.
{"title": "HCl breaking the Si–O back bond of (*O)₃SiBr, on α-cristobalite SiO₂(101) with 4.9 single silanols per nm²", "sort": "cleavage of a back bond", "process": "chemical etching, by neutral molecules or atoms in a vacuum, with no ions, light or solvent", "equation": "(*O)₃SiBr + HCl(g) → (*O)₂SiBrCl + *OH", "notation": "A star marks an atom that is bound to the rest of the solid, a dot a dangling bond, and (g) one molecule or atom in the gas.", "surface": "α-cristobalite SiO₂(101) with 4.9 single silanols per nm². On the reacting Si atom, Br took the place of OH.", "molecules": ["HCl, hydrogen chloride"], "series": [{"series": "A molecule breaks one of a surface atom's bonds (the proton's relay: none; the surface: α-cristobalite SiO₂(101) with 4.9 single silanols per nm²; the site: 1; the bond: to *O (a back bond); the atom's end groups: Br; the atom's bonds to the solid: 3)", "what_changes": "the etchant", "here": "HCl"}, {"series": "A molecule breaks one of a surface atom's bonds (the etchant: HCl; the proton's relay: none; the surface: α-cristobalite SiO₂(101) with 4.9 single silanols per nm²; the site: 1; the bond: to *O (a back bond); the atom's bonds to the solid: 3)", "what_changes": "the atom's end groups", "here": "Br"}, {"series": "A molecule breaks one of a surface atom's bonds (the etchant: HCl; the proton's relay: none; the atom's end groups: Br; the atom's bonds to the solid: 3; the kind of bond: one to the solid)", "what_changes": "the surface and its site", "here": "α-cristobalite SiO₂(101) with 4.9 single silanols per nm²; site 1; (*O)₃SiBr; bond to *O (a back bond)"}], "method": {"slab": "The slab was cut from the bulk crystal, with two sheets of tetrahedra. Its lowest layers are held at the bulk's places, and their cut bonds are capped with H. Its top was annealed with the learned potential PET-MAD-S 1.6, and r²SCAN+rVV10 then chose among several forms. For this record DFT relaxed all but the 40 held atoms of the slab's 111 (Si₃₂H₁₅O₆₃Br), in a periodic cell of 12.86 by 12.86 Å at 99° (1.63 nm²) that is 25 Å high. The cell's sides and the held atoms' places were set beforehand, with our DFT code, another plane-wave PAW code.", "dft": "Plane-wave PAW DFT in VASP 6.6.1, with a cutoff of 500 eV, the Γ point alone, Gaussian smearing of 0.01 eV and a dipole correction. Each gas is one molecule in a box, at the same cutoff. The PAW datasets are VASP's Br_GW, Cl_h, H_GW, O_GW_new and Si, whose projectors are applied in real space on slabs. Structures were converged on r²SCAN+rVV10's own forces, to 0.03 eV/Å unless a doubt says otherwise, by our optimiser, in which a learned potential only chooses the next point. Each energy is then a single point from a fresh start, with its total moment held at a whole number. Where a closed shell on a slab had orbitals that polarise easily, or a narrow gap, a start with opposed moments was tried too, and a triplet if that won, if the gap was narrow or, in r²SCAN+rVV10, if one atom had filled and empty levels close together. A molecule with a small gap was tried at other total moments. Other methods began from r²SCAN+rVV10's moments, and on a slab kept an open shell's total. The lowest state is given, and that search can miss a lower one. The values in HSE06-D3(BJ), rev-vdW-DF2 and RPBE are such single points on r²SCAN+rVV10's structures, and not those methods' own minima or saddles. RPBE has no dispersion term, so can put a state that dispersion binds, as it does a large adsorbed molecule, far too high. Short launches in RPBE start each run, seed its spins, and print the charges of r²SCAN+rVV10's orbitals, which they then hold still. Their energies and forces, of which VASP can warn, aren't used. HSE06's exact exchange is on VASP's coarser grid (PRECFOCK = Fast), which by an estimate puts about 1% of such cases off by 0.02 to 0.05 eV, or over 10% of a small value.", "search": "Paths were searched with the potential PET-MAD (PET-MAD-S 1.6, learned from r²SCAN without spin), with D3(BJ) added. From 3 choices of reacting atoms it relaxed 168 poses with the bonds half made, tried to climb from 20 of them to saddles, and drove the bonds from 16 other starts, and found 23 paths, repeats included. 5 of the lowest paths were then tried in DFT. The record gives one that runs downhill from the gas if there is one, and otherwise the lowest, preferring those without side reactions. Each saddle has a negative curvature in DFT, and was followed down on both sides. A lower path, or another reaction altogether, may exist. Any barrier between the gas and the path's start wasn't searched for in DFT. Beside those counts, a second search from 30 new starts, with another learned potential, offered DFT two further paths. The path that is given came from it. The lowest product was also sought by a second search, from new starts. DFT also relaxed an adsorbed form that an earlier search had met on this surface, for this step or another. That gave the adsorbed complex, in which the gas lies 5.6 Å from the nearest of the surface's reacting atoms.", "clusters": "A value “on a cluster” is the slab's in HSE06-D3(BJ), plus the named method's less HSE06-D3(BJ)'s on H6BrClO3Si2, which is cut from each structure around the reacting atoms, with H on its 5 cut bonds. A gas is its own cluster. Those runs are PySCF's, all-electron and scalar-relativistic (X2C), with density fitting and no counterpoise correction. The functionals are in x2c-TZVPPall with added diffuse functions, and the VV10 and rVV10 terms are evaluated on densities that were converged without them. CCSD(T) is on restricted Hartree–Fock orbitals in x2c-TZVPPall, with a frozen core, and without the empty natural orbitals that MP2 and HSE06 hardly fill. MP2 adds those orbitals and the step to x2c-QZVPPall with diffuse functions, without extrapolating. Whatever the cluster leaves out, such as most of a molecule's binding by dispersion, stays the hybrid's. As a test of the cut, the change from r²SCAN+rVV10 to HSE06-D3(BJ) in the barrier differs by 0.00 eV between cluster and slab, or 0% of that value. In six steps of deposition, ωB97M-V's values on a cluster lay a mean 0.07 eV (6%) from its values on the whole slab in our DFT code, mostly binding more, and 0.19 eV (25%) for one adsorption.", "zero_point_terms": "They are harmonic, from the vibrations of 8 atoms at and around the reacting bonds, with all the others held. DFT's are from central differences of 0.03 Å, which soften the turning of an X–H, so that a free H₂'s or HF's reads up to about 200i cm⁻¹. "}, "known_errors": ["Where 17 saddles from the same search were set against experiments, mostly for small molecules on silicon and metals, r²SCAN+rVV10's energy from the gas was off by 0.38 eV on average (70% of their mean size), and too low in 16. Against seven measured activation energies of eliminations from silanes, halodisilanes and germanes in the gas, r²SCAN+rVV10 with zero-point terms was off by 0.18 eV on average (8%), and missed our mark on the changes between like reactions (0.28 eV off, or about 100% of their mean size). On those molecules ωB97M-V (7%) and CCSD(T) (5%) met our marks. The highest step of one atom's removal didn't predict the measured activation energies of eight whole etches of Si and SiO₂, and missed our mark. Three of those, all by halogens or their atoms, had a stage for which no path to a stable product was found, and the other five were off by 0.8 eV on average (about 80%). These checks, and any counts of repeated searches, are from calculations in our DFT code, another code. The quickest 26 of 28 steps that were searched afresh in both codes had the same sort of outcome, though in one a search found only a part of the path. Their r²SCAN+rVV10 barriers and other energies differed by a mean 0.018 eV (under 2%), and by at most 0.05 eV but for two reaction energies (0.13 and 0.28 eV), whose searches probably found different products. The other 2 weren't compared.", "In a random 44 steps with a whole barrier, a harder search from another seed moved that by a mean 0.04 eV (3%), and lowered no highest saddle by over 0.05 eV, but in two it found only a barrier 0.3 or 0.5 eV (5 or 48%) higher. Of eight with a partial or stray path, it lowered one by 1.05 eV (75% of those barriers' mean). Of 11 with no barrier, it gave a saddle in one. ", "Energies are electronic ones, extrapolated to no smearing, with no zero-point, thermal or entropy terms and no spin–orbit coupling. They hold for this slab and coverage, and the slab's size wasn't varied for this case."], "reacting_bonds": {"mechanism_searched": "The reacting Si atom gains Cl, and the O atom from which it parts gains H.", "site_and_mechanism": "directly", "bonds_to_form": ["Si81–Cl112", "O78–H113"], "bonds_to_break": ["Cl112–H113", "Si81–O78"]}, "outcome": "One saddle was found on the path.", "values": [{"quantity": "barrier", "definition": "The energy of the saddle less that of the adsorbed complex. The path itself starts 0.18 eV above the latter, and no barrier between those two was calculated.", "eV": {"r²SCAN+rVV10": 1.83, "CCSD(T) on a cluster": 2.01, "HSE06-D3(BJ)": 1.84, "rev-vdW-DF2": 1.72, "RPBE": 1.89, "ωB97M-V on a cluster": 1.88}, "agreement": "The slab's 3 methods with dispersion span 0.12 eV, or 7% of r²SCAN+rVV10's value.", "zero_point_term_to_add_eV": {"r²SCAN+rVV10": 0.07}}, {"quantity": "saddle's energy from the gas", "definition": "The energy of the saddle less that of the reactants apart. It's negative where the saddle lies below the gas's level.", "eV": {"r²SCAN+rVV10": 1.37, "CCSD(T) on a cluster": 1.55, "HSE06-D3(BJ)": 1.36, "rev-vdW-DF2": 1.3, "RPBE": 1.76, "ωB97M-V on a cluster": 1.42}, "agreement": "The slab's 3 methods with dispersion agree on the sign, and span 0.07 eV, or 5% of r²SCAN+rVV10's value. RPBE, without dispersion, has the same sign as r²SCAN+rVV10.", "zero_point_term_to_add_eV": {"r²SCAN+rVV10": 0.12}}, {"quantity": "reverse barrier", "definition": "The energy of the saddle less that of the path's end.", "eV": {"r²SCAN+rVV10": 0.45, "CCSD(T) on a cluster": 0.5, "HSE06-D3(BJ)": 0.43, "rev-vdW-DF2": 0.37, "RPBE": 0.39, "ωB97M-V on a cluster": 0.45}, "agreement": "The slab's 3 methods with dispersion span 0.08 eV, or 18% of r²SCAN+rVV10's value.", "zero_point_term_to_add_eV": {"r²SCAN+rVV10": 0.0}}, {"quantity": "adsorption energy", "definition": "The energy of the adsorbed complex less that of the reactants apart. It's negative where the gas binds, before it reacts. Only places near the reacting sites were searched.", "eV": {"r²SCAN+rVV10": -0.46, "CCSD(T) on a cluster": -0.47, "HSE06-D3(BJ)": -0.48, "rev-vdW-DF2": -0.42, "RPBE": -0.13, "ωB97M-V on a cluster": -0.47}, "agreement": "The slab's 3 methods with dispersion agree on the sign, and span 0.06 eV, or 13% of r²SCAN+rVV10's value. RPBE, without dispersion, has the same sign as r²SCAN+rVV10.", "zero_point_term_to_add_eV": {"r²SCAN+rVV10": 0.06}}, {"quantity": "reaction energy", "definition": "The energy of the path's end less that of the reactants apart. It's negative where the step releases energy. The product is the minimum in which this path ends, and may not be the lowest.", "eV": {"r²SCAN+rVV10": 0.91, "CCSD(T) on a cluster": 1.05, "HSE06-D3(BJ)": 0.93, "rev-vdW-DF2": 0.93, "RPBE": 1.37, "ωB97M-V on a cluster": 0.96}, "agreement": "The slab's 3 methods with dispersion agree on the sign, and span 0.02 eV, or 2% of r²SCAN+rVV10's value. RPBE, without dispersion, has the same sign as r²SCAN+rVV10.", "zero_point_term_to_add_eV": {"r²SCAN+rVV10": 0.12}}, {"quantity": "reaction energy to the lowest product found", "definition": "The same equation's energy, to the lowest product of a separate search over sites and conformers, which a learned potential proposed and DFT relaxed. No path to that product was calculated. This case's series take this value. Its route or site: directly. In it O57 is bonded to H113 and Si53; Si81 is bonded to O78, O85, Cl112 and Br111; Cl112 is bonded to Si81; H113 is bonded to O57.", "eV": {"r²SCAN+rVV10": 0.08, "HSE06-D3(BJ)": 0.11, "rev-vdW-DF2": 0.1, "RPBE": 0.57}, "agreement": "The slab's 3 methods with dispersion agree on the sign, and span 0.03 eV. RPBE, without dispersion, has the same sign as r²SCAN+rVV10."}], "rate_constants": {"about": "log₁₀ of rates in s⁻¹ over one saddle at one site, by harmonic transition-state theory. Each takes its method's energies, and r²SCAN+rVV10's quantum vibrations of the atoms that the zero-point terms cover, with those under 50 cm⁻¹ raised to that. The spread is that of the methods with dispersion. It isn't the whole error, since tunnelling, other paths, anharmonic motion and the other atoms' entropy are left out. None is given where a barrier is too low for the theory, or from a molecule that the method binds by under 3kT. They haven't been checked against measurements, and aren't rates of growth or etching.", "tables": [{"of": "From the gas over the saddle. It's for a free site and an ideal gas at 1 Torr, and holds while adsorbed molecules mostly desorb again. None is given where they would mostly fill the site.", "rates": [{"celsius": 25, "log10_per_second": {"r²SCAN+rVV10": -23.1, "CCSD(T) on a cluster": -26.2, "HSE06-D3(BJ)": -23.0, "rev-vdW-DF2": -22.0, "RPBE": -29.7, "ωB97M-V on a cluster": -23.9}, "spread_in_decades": 4.2}, {"celsius": 250, "log10_per_second": {"r²SCAN+rVV10": -12.4, "CCSD(T) on a cluster": -14.1, "HSE06-D3(BJ)": -12.3, "rev-vdW-DF2": -11.7, "RPBE": -16.1, "ωB97M-V on a cluster": -12.8}, "spread_in_decades": 2.4}, {"celsius": 600, "log10_per_second": {"r²SCAN+rVV10": -6.6, "CCSD(T) on a cluster": -7.6, "HSE06-D3(BJ)": -6.5, "rev-vdW-DF2": -6.2, "RPBE": -8.8, "ωB97M-V on a cluster": -6.9}, "spread_in_decades": 1.4}]}, {"of": "From the adsorbed complex over the saddle. The molecule can desorb instead, so this doesn't rank gases by how readily they react.", "rates": [{"celsius": 25, "log10_per_second": {"r²SCAN+rVV10": -20.2, "CCSD(T) on a cluster": -23.4, "HSE06-D3(BJ)": -20.4, "rev-vdW-DF2": -18.4, "RPBE": null, "ωB97M-V on a cluster": -21.2}, "spread_in_decades": 5.0}, {"celsius": 250, "log10_per_second": {"r²SCAN+rVV10": -6.4, "CCSD(T) on a cluster": -8.2, "HSE06-D3(BJ)": -6.5, "rev-vdW-DF2": -5.4, "RPBE": null, "ωB97M-V on a cluster": -7.0}, "spread_in_decades": 2.8}, {"celsius": 600, "log10_per_second": {"r²SCAN+rVV10": 0.9, "CCSD(T) on a cluster": -0.2, "HSE06-D3(BJ)": 0.9, "rev-vdW-DF2": 1.5, "RPBE": null, "ωB97M-V on a cluster": 0.6}, "spread_in_decades": 1.7}]}, {"of": "Backwards from the path's end over the saddle.", "rates": [{"celsius": 25, "log10_per_second": {"r²SCAN+rVV10": 4.3, "CCSD(T) on a cluster": 3.6, "HSE06-D3(BJ)": 4.6, "rev-vdW-DF2": 5.7, "RPBE": 5.4, "ωB97M-V on a cluster": 4.3}, "spread_in_decades": 2.1}, {"celsius": 250, "log10_per_second": {"r²SCAN+rVV10": 7.6, "CCSD(T) on a cluster": 7.2, "HSE06-D3(BJ)": 7.8, "rev-vdW-DF2": 8.4, "RPBE": 8.2, "ωB97M-V on a cluster": 7.6}, "spread_in_decades": 1.2}, {"celsius": 600, "log10_per_second": {"r²SCAN+rVV10": 9.3, "CCSD(T) on a cluster": 9.1, "HSE06-D3(BJ)": 9.4, "rev-vdW-DF2": 9.8, "RPBE": 9.7, "ωB97M-V on a cluster": 9.3}, "spread_in_decades": 0.7}]}]}, "states": {"about": "All of these are r²SCAN+rVV10's, unless a key names another method. An atom's number is its place in the cell, and a bonded neighbour is any atom within about 1.3 times the sum of the covalent radii, which at a saddle can be a mere contact. Energies count from the surface before the step, with any arriving gas far away. An imaginary wavenumber is from DFT's curvature along a direction that the optimiser's model gave, so its size is roughly a lower limit. Stiff vibrations are the harmonic ones above 1300 cm⁻¹, of the atoms around the reacting bonds alone. A slab's gap and edges are those of the whole thin slab at its k-points, surface states and underside included, so they aren't the material's own. Where a molecule has no bound empty level, its LUMO is a state of its box. The dipole is the whole cell's, and is positive where its positive end is on top. Bader's charges are from VASP's smooth valence density, in basins that critic2 found, and in tests lay up to 0.23 e from those of our DFT code (about 6% of Si's, and 10% of H's). ", "in_order": [{"state": "the surface before the step", "is": "a minimum", "lengths_Å": {"Si81–O78": 1.61}, "bonded_neighbours_Å": {"O78": "Si81 1.61, Si54 1.63", "Si81": "O85 1.61, O78 1.61, O57 1.61, Br111 2.21"}, "bader_charges_e": {"O78": -1.63, "Si81": 3.14}, "gap_eV": {"r²SCAN+rVV10": 6.37, "HSE06-D3(BJ)": 7.19}, "band_edges_from_the_vacuum_eV": {"r²SCAN+rVV10": {"highest_filled": -7.97, "lowest_empty": -1.59}, "HSE06-D3(BJ)": {"highest_filled": -8.63, "lowest_empty": -1.44}}, "dipole_e_Å": -0.14, "angles_deg": {"Si81–O78–Si54": 138}}, {"state": "the arriving gas", "is": "a molecule of HCl", "lengths_Å": {"Cl112–H113": 1.28}, "stiff_vibrations_per_cm": [2979], "bonded_neighbours_Å": {"Cl112": "H113 1.28", "H113": "Cl112 1.28"}, "bader_charges_e": {"Cl112": -0.3, "H113": 0.3}, "homo_lumo_gap_eV": {"r²SCAN+rVV10": 7.79, "HSE06-D3(BJ)": 8.3}}, {"state": "the adsorbed complex", "is": "a minimum off the path, the lowest that was found with the gas whole, which may lie at another site", "energy_eV": -0.46, "lengths_Å": {"Cl112–H113": 1.34, "H113–O100": 1.63, "Cl112–H103": 2.38}, "stiff_vibrations_per_cm": [2207], "bonded_neighbours_Å": {"O100": "H104 0.97, Si76 1.65", "H103": "O99 0.97", "Cl112": "H113 1.34", "H113": "Cl112 1.34"}, "bader_charges_e": {"O100": -1.48, "H103": 0.65, "Cl112": -0.45, "H113": 0.44, "sum over the atoms from the gas": -0.01}, "gap_eV": {"r²SCAN+rVV10": 6.38, "HSE06-D3(BJ)": 7.21}, "dipole_e_Å": -0.21}, {"state": "the path's start", "is": "a minimum", "energy_eV": -0.28, "lengths_Å": {"Si81–Cl112": 3.92, "O78–H113": 3.36, "Cl112–H113": 1.29, "Si81–O78": 1.61}}, {"state": "the saddle", "is": "a saddle", "energy_eV": 1.37, "lengths_Å": {"Si81–Cl112": 2.25, "O78–H113": 0.98, "Cl112–H113": 2.12, "Si81–O78": 1.9}, "angles_deg": {"H113–Cl112–Si81": 63, "O78–Si81–Cl112": 78, "Cl112–H113–O78": 110, "Si81–O78–H113": 99}, "stiff_vibrations_per_cm": [3404], "bonded_neighbours_Å": {"O78": "H113 0.98, Si54 1.69, Si81 1.90", "Si81": "O85 1.61, O57 1.66, O78 1.90, Cl112 2.25, Br111 2.29", "Cl112": "Si81 2.25", "H113": "O78 0.98"}, "bader_charges_e": {"O78": -1.52, "Si81": 3.03, "Cl112": -0.73, "H113": 0.67, "sum over the atoms from the gas": -0.06}, "gap_eV": {"r²SCAN+rVV10": 4.91, "HSE06-D3(BJ)": 5.73}, "dipole_e_Å": -0.26}, {"state": "the path's end", "is": "a minimum", "energy_eV": 0.91, "lengths_Å": {"Si81–Cl112": 2.03, "O78–H113": 0.96, "Cl112–H113": 3.41, "Si81–O78": 2.87}, "stiff_vibrations_per_cm": [3777], "bonded_neighbours_Å": {"O78": "H113 0.96, Si54 1.61", "Si81": "O85 1.62, O57 1.63, Cl112 2.03, Br111 2.22", "Cl112": "Si81 2.03", "H113": "O78 0.96"}, "bader_charges_e": {"O78": -1.5, "Si81": 3.03, "Cl112": -0.74, "H113": 0.69, "sum over the atoms from the gas": -0.05}, "gap_eV": {"r²SCAN+rVV10": 5.71, "HSE06-D3(BJ)": 6.46}, "dipole_e_Å": -0.12}]}, "structures": {"about": "Positions in Å of the reacting groups and the atoms that hold them, with the vacuum along +z. The minima and saddles are r²SCAN+rVV10's. The slab is periodic in its plane, so two bonded atoms may be printed a cell apart.", "the path's start": "Si54 4.64 0.39 11.32; O57 7.37 -1.54 11.65; O78 5.84 0.43 12.41; Si81 7.19 -0.38 12.76; O85 8.45 0.61 12.84; Br111 6.97 -1.35 14.74; Cl112 6.17 2.31 15.42; H113 5.84 3.11 14.45", "the saddle": "Si54 4.76 0.32 11.30; O57 7.45 -1.55 11.93; O78 6.16 0.52 12.23; Si81 7.47 -0.46 13.19; O85 8.71 0.54 12.93; Br111 8.03 -1.97 14.83; Cl112 6.47 0.72 14.82; H113 6.07 1.30 12.82", "the path's end": "Si54 4.65 0.51 11.30; O57 7.66 -1.66 12.15; O78 5.81 0.84 12.37; Si81 7.95 -0.73 13.46; O85 8.43 0.72 12.92; Br111 9.57 -1.34 14.85; Cl112 6.35 -0.77 14.70; H113 6.44 1.56 12.21"}, "run_times": ["search for the lowest product with the learned potential PET-MAD and D3(BJ) (113 atoms): 515 s on 16 vCPUs (AMD EPYC).", "search for the step's paths with the learned potential PET-MAD and D3(BJ) (113 atoms): 3,212 s on 16 vCPUs (AMD EPYC).", "starts for a second search with the learned potential PET-MAD and D3(BJ) (113 atoms): 463 s on 8 vCPUs (AMD EPYC).", "searches for saddles and their ends with a learned potential, and not DFT (113 atoms): 37 s on one shared H100.", "single points on a second search's paths with the learned potential PET-MAD and D3(BJ) (113 atoms): 124 s on 4 vCPUs (AMD EPYC).", "first guesses at the step's saddles with the learned potential PET-MAD and D3(BJ) (113 atoms): 509 s on 16 vCPUs (AMD EPYC).", "relaxations with a learned potential, and not DFT (113 atoms): 46 s on one shared H100.", "checks of the proposed structures with the learned potential PET-MAD and D3(BJ) (113 atoms): 23 s on 8 vCPUs (AMD EPYC).", "single points of a molecule or a capped cluster in HSE06-D3(BJ), ωB97M-V, r²SCAN+rVV10, in a triple-zeta basis, in PySCF, 5 runs (2 to 13 atoms): 6 to 100 s each on 8 vCPUs (AMD EPYC).", "CCSD(T) of a molecule or a capped cluster in a triple-zeta basis, with MP2 in a quadruple-zeta one, in PySCF, 4 runs (11 to 13 atoms): 109 to 486 s each on 16 vCPUs (AMD EPYC).", "CCSD(T) of a molecule or a capped cluster in a triple-zeta basis, with MP2 in a quadruple-zeta one, in PySCF (2 atoms): 8 s on 8 vCPUs (AMD EPYC)."]}